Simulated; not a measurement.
{"formula": "BaNi(SeO4)2", "space_group": "R-3", "property": "lattice thermal conductivity", "of": {"temperature_K": 300}, "method": {"name": "the phonons' Boltzmann equation with three-phonon, four-phonon and isotope scattering but none by spins, and wave-like tunnelling between branches, on forces from r²SCAN+U", "program": "The DFT code, phono3py 4.13 and FourPhonon 1.3, with our own scripts for the force constants", "known_error": "In our test of r²SCAN near 300 K on 44 crystals that are bonded in three dimensions, it lay typically 13% above single crystals' measured values and 50% above polycrystals', and one in ten was off by a factor of 2. None of those was a metal or a magnet, or held hydrogen."}, "notes": ["The crystal is taken as perfectly ordered, and any mixing of its elements on one kind of site, as in a solid solution, would usually lower the conductivity, and greatly if their masses differ widely.", "The conductivity is a mean over directions, for the perfect lattice as it is at 0 K, whether or not that survives to this temperature.", "The force constants were fitted to the forces in 118 randomly displaced supercells, with Born charges found by perturbation theory with PBEsol+U, on the crystal as relaxed in that, with a U of 6.2 eV on Ni.", "The forces are those of the ferromagnetic state that was calculated, at 0 K. Heat that the spins carry is left out, and so is their scattering of phonons. That scattering would lower the lattice's part, above all where the spins are disordered. In our test at 300 K, MnF₂, MnO and MnTe, and NiO and Fe₂O₃ with a U, came out at 0.7 to 1.4 times their measured conductivities, but Cr₂O₃ at 3.4 times.", "The strongest bonds set the cubic forces' share, which says little of a loosely held atom.", "The carriers' medians are weighted by the heat that each mode carries, and that of the free path needn't be the product of the other two. These medians follow whichever modes still carry the heat, so more scattering can raise them.", "Branches are counted from the lowest at each wavevector.", "The phonons' mesh has 729 wavevectors, and a listed mode's share of the heat is that of all its equivalent wavevectors together. The modes nearest Γ also stand for the longer waves that the mesh misses, so their shares, and those of the lowest frequencies, depend on the mesh.", "Tunnelling between branches is in the conductivity, and is left out of the shares of the heat and of the medians.", "An element's sites are numbered in the order in which the structure lists them.", "The heat capacity and the diffusivity too are the vibrations' alone.", "Wavevectors q are in the reciprocal axes of the conventional cell.", "The remaining notes are on the crystal's structure and ground state.", "In our tests on oxides of divalent Mn or Ni, the gap in r²SCAN with a U was mostly too narrow, by up to 1.8 eV.", "r²SCAN+U can choose the wrong magnetic order, or give one to a crystal that really has none."], "caution": "The crystal's structure or ground state is in some doubt; see the notes after the results.", "structure": {"cell": {"a": 5.002, "c": 22.605}, "sites": [["Ba", "3a", 0, 0, 0], ["Ni", "3b", 0, 0, 0.5], ["Se", "6c", 0, 0, 0.2403], ["O", "6c", 0, 0, 0.3135], ["O", "18f", 0.0096, 0.3551, 0.8875]], "relaxed_in": "r²SCAN+U (U = 2.4 eV on Ni)", "starting_structure": "a calculated one from the Alexandria database"}, "values": {"conductivity_W_per_m_K": 2.7, "conductivity_by_axis_W_per_m_K": {"a": 3.1, "b": 3.1, "c": 1.9}, "isotopically_pure_conductivity_W_per_m_K": 2.7, "conductivity_in_100_nm_grains_W_per_m_K": 2.2, "conductivity_by_axis_within_one_100_nm_grain_W_per_m_K": {"a": 2.5, "b": 2.5, "c": 1.5}, "frequency_below_which_heat_is_carried_in_100_nm_grains_cm-1": {"50%": 70, "90%": 185}, "percent_of_heat_by_the_lowest_three_branches_in_100_nm_grains": 56, "lattice_thermal_diffusivity_mm2_per_s": 1.2, "isochoric_heat_capacity_MJ_per_m3_K": 2.26, "heat_carriers": {"median_free_path_nm": 14, "median_speed_km_per_s": 2.1, "median_lifetime_ps": 4.9, "percent_of_heat_capacity_that_carries_half_the_heat": 1.4}, "frequency_below_which_heat_is_carried_cm-1": {"50%": 53, "90%": 171}, "percent_of_heat_by_frequency_cm-1": {"0 to 25": 17, "25 to 50": 28, "50 to 75": 17, "75 to 100": 12, "100 to 125": 8, "125 to 150": 5, "150 to 175": 4, "175 to 200": 3, "200 to 225": 2, "over 225": 4}, "percent_of_heat_by_branch": {"1": 21, "2": 22, "3": 21, "4": 7, "5": 6, "6": 5, "7 to 36": 19}, "modes_that_carry_the_most_heat": [{"branch": 3, "at": "q = (1/9, 0, 0)", "equivalent_wavevectors": 6, "frequency_cm-1": 42, "speed_km_per_s": 4.8, "lifetime_ps": 10, "percent_of_heat": 4.2}, {"branch": 2, "at": "q = (1/9, 0, 1/3)", "equivalent_wavevectors": 6, "frequency_cm-1": 24, "speed_km_per_s": 2.4, "lifetime_ps": 44, "percent_of_heat": 3.8}, {"branch": 2, "at": "q = (1/9, 0, 0)", "equivalent_wavevectors": 6, "frequency_cm-1": 25, "speed_km_per_s": 3.1, "lifetime_ps": 22, "percent_of_heat": 3.7}, {"branch": 3, "at": "q = (0, 1/9, 1/3)", "equivalent_wavevectors": 6, "frequency_cm-1": 43, "speed_km_per_s": 4.2, "lifetime_ps": 12, "percent_of_heat": 3.2}, {"branch": 1, "at": "q = (1/9, 0, 0)", "equivalent_wavevectors": 6, "frequency_cm-1": 22, "speed_km_per_s": 2.8, "lifetime_ps": 22, "percent_of_heat": 3.1}, {"branch": 3, "at": "q = (0, 0, 1/3)", "equivalent_wavevectors": 2, "frequency_cm-1": 18, "speed_km_per_s": 3.6, "lifetime_ps": 63, "percent_of_heat": 2.5}, {"branch": 1, "at": "q = (1/9, 0, 1/3)", "equivalent_wavevectors": 6, "frequency_cm-1": 21, "speed_km_per_s": 2.0, "lifetime_ps": 39, "percent_of_heat": 2.4}, {"branch": 3, "at": "q = (1/9, 0, 1/3)", "equivalent_wavevectors": 6, "frequency_cm-1": 50, "speed_km_per_s": 4.8, "lifetime_ps": 6.1, "percent_of_heat": 2.0}], "heat_capacity_weighted_anharmonic_linewidth_percent_of_frequency": 2.3, "cubic_forces_at_classical_thermal_displacements_percent_of_harmonic": 16, "four_phonon_percent_of_heat_carrying_phonons_scattering": 9, "tunnelling_percent_of_conductivity": 10}, "ground_state": {"method": "r²SCAN+U", "program": "dft", "energy_above_hull_meV_per_atom": 21, "magnetic_order": "ferromagnetic", "kind_of_order_is_decided_in_this_method": false}, "notes_on_the_results": {"notes": ["The conductivity would be 9% higher without four-phonon scattering, and unchanged in the relaxation-time approximation.", "Our own correction for the longest sound waves, which phono3py's mesh samples poorly, gives 11% of the conductivity.", "The grains' walls are taken to scatter every phonon. The conductivity in grains includes 0.26 W/(m K) of tunnelling, which was calculated again with the walls' scattering added to the modes' widths. The values by axis within one grain include tunnelling.", "Tunnelling isn't calculated again for the mean values without four-phonon scattering and with one isotope of each element, but is held at 0.26 W/(m K).", "By the fitted force constants, the lowest optical mode at Γ is 87 cm⁻¹, moving the atoms mostly perpendicular to c, with 65% of its kinetic energy on Ba, 16% on O (16% on O2) and 10% on Se; and the lowest mode of the waves that double the cell, at q = (0, 1/2, 1), is 51 cm⁻¹, moving the atoms mostly along c, with 72% of its kinetic energy on Ba, 12% on Se and 11% on O. A mode can be low because its atoms are heavy, so these shares needn't show which atom is held most loosely.", "A separate calculation of its harmonic spectrum, by frozen waves, found no imaginary mode at its own wavevectors.", "The remaining notes are on the crystal's structure and ground state.", "The magnetic order is undecided, since the lowest states are too close to rank with confidence.", "The gap depends on the order: in r²SCAN+U and on the same k-points, another state, with opposed spins and no net moment, has a gap that is 0.06 eV wider."]}, "run_times": {"this_property": ["Drawing of randomly displaced supercells: 2 s on 4 vCPUs (AMD EPYC).", "r²SCAN+U single point, 118 runs (spin-polarised): from 8 s (36 atoms, 2×2×2 k-mesh) to 29 s (60 atoms, 12 k-points) on 16 vCPUs (AMD EPYC), summing to 32 min.", "r²SCAN+U single point, 4 runs (36 atoms, 6 k-points, spin-polarised): 20 to 28 s each on 4 vCPUs (Intel Xeon), summing to 1.7 min.", "PBEsol+U single point, 2 runs (12 atoms, spin-polarised): 7 s (64 k-points) and 18 s (256 k-points) on 4 vCPUs (AMD EPYC).", "PBEsol+U relaxation (12 atoms, 64 k-points, spin-polarised, 6 steps): 21 s on 4 vCPUs (AMD EPYC).", "PBEsol+U single point with band energies, 2 runs (12 atoms, 256 k-points, spin-polarised): 10 s (bands at 53 k-points) and 13 s (bands at 79 k-points) on 16 vCPUs (AMD EPYC).", "PBEsol+U single point with band energies (12 atoms, 256 k-points, bands at 7 k-points, spin-polarised): 20 s on 4 vCPUs (AMD EPYC).", "PBEsol+U DFPT permittivity and Born charges with their ground state (12 atoms, 64 k-points, further k-points of its own for the field's response, spin-polarised): 20 s on 16 vCPUs (AMD EPYC).", "phono3py and FourPhonon, phonon Boltzmann transport with three-phonon scattering and randomly sampled four-phonon processes, after a fit of force constants to given forces (12 atoms, 729 three-phonon q-points): 4.8 min on 16 vCPUs (AMD EPYC).", "Together these used 10 vCPU-hours."]}}